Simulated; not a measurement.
{"formula": "AgGeSiP3", "space_group": "Cm", "property": "point defect", "of": {"defect": "P on Si's site"}, "method": {"name": "r²SCAN supercell at one k-point, searched from several starting structures in PBEsol, corrected for its size, and set against HSE06's band edges", "program": "VASP 6.6.1, with our DFT code for the band edges and the permittivity, and pydefect 0.10.1 for the correction", "known_error": "This sort of defect wasn't checked systematically, but donors' levels deeper than 0.1 eV were 0.4 eV from measured ones on average, and anion vacancies' 0.6 eV; formation energies were 0.5 eV off for Schottky and Frenkel pairs, nearly all in halides, and a like calculation of neutral oxygen vacancies was 0.8 eV off; those tests had no host whose gap r²SCAN closes."}, "notes": ["Charges from +1 to −3 were calculated, in a supercell of 54 atoms whose images lie 11.3 Å apart. There, at one mean-value k-point, away from Γ, VASP relaxed 20 defect structures with PBEsol, and then, with r²SCAN, the best at each charge that the defect held. A relaxation stops, often at its first step in the second functional, once it is predicted to gain under 4 meV more in the first or 8 meV in the second, and that gain is counted. One that runs out of steps may have up to 50 meV left. The size correction (after Kumagai and Oba) uses a static permittivity of 12.0 to 12.7 by axis, from our DFT code's perturbation theory with r²SCAN. That functional gives this crystal next to no gap, so the permittivity is a rough one, from a coarse k-mesh that avoids the points of high symmetry, and with the response to a field in HSE06.", "Only the nearest neighbours are listed, so longer bonds may be left out."], "caution": "Some of these results are doubtful; see the notes after them.", "structure": {"cell": {"a": 12.743, "b": 3.753, "c": 5.608, "beta": 115.89}, "sites": [["Ag", "2a", 0, 0, 0], ["Ge", "2a", 0.3336, 0, 0.3368], ["Si", "2a", 0.6635, 0, 0.665], ["P", "2a", 0.1735, 0, 0.9139], ["P", "2a", 0.5033, 0, 0.2928], ["P", "2a", 0.8218, 0, 0.5803]], "relaxed_in": "r²SCAN", "starting_structure": "a calculated one from the Open Quantum Materials Database"}, "values": {"host_band_gap_eV": 0.31, "stable_charges": [0, -1], "transition_levels": [{"charges": "0/-1", "above_valence_band_eV": 0.11, "below_conduction_band_eV": 0.2}], "formation_energy_with_fermi_level_at_valence_band_top_eV": {"0": 1.23, "-1": 1.34, "-2": 1.96, "-3": 2.61}, "formation_energy_with_fermi_level_in_mid_gap_eV": 1.18, "growth_for_these_energies": {"favours_the_defect": "most", "chemical_potentials_from_elements_at_0_K_eV": {"P": -0.06, "Si": -0.35}, "in_equilibrium_with": ["the phases into which the crystal would decompose, in its place", "solid SiP₂ from the Materials Project", "solid Ag₃Ge₅P₆ from the Materials Project", "solid Ag₃GeP₇ (structure by analogy)", "solid AgSi₂P₃ from our own calculations"]}, "unpaired_electrons": {"0": 1, "-1": 0}}, "ground_state": {"method": "r²SCAN", "program": "our DFT code", "energy_above_hull_meV_per_atom": 22, "magnetic_order": "none"}, "notes_on_the_results": {"notes": ["Aligned by the mean electrostatic potential, HSE06's valence-band top lies 0.24 eV below r²SCAN's, and its conduction-band bottom 0.15 eV above r²SCAN's, whose bands overlap by 0.08 eV with the supercell's settings. Since its bands meet or nearly do, r²SCAN's edges needn't be the same states as HSE06's, so whatever rests on them is rough. Unless it is said below, a deep level stays put while those edges move, so its depth changes by that edge's shift.", "No positive state was found to be stable in the gap (though the crossing (+1/0) lies only 0.11 eV inside the valence band).", "At a charge of 0, with one unpaired electron and 47% of the atoms' spin on two P, it has 4 P at 2.15 to 2.58 Å, where Si had 4 P at 2.19 to 2.31 Å. At a charge of −1, it has 3 P at 2.13 to 2.27 Å, where Si had 4 P at 2.19 to 2.31 Å (of which 1 P is now 3.52 Å away), and lies 1.3 Å off the site, and one P atom has moved 0.8 Å off its site.", "At a charge of −3 it or the atoms near it can rearrange, but the best such structure that was found misses being stable by 0.64 eV where it comes nearest: it has 3 P at 2.22 to 2.33 Å and 1 Si at 2.35 Å, where Si had 4 P at 2.19 to 2.31 Å (of which 1 P is now 3.17 Å away), and lies 1.2 Å off the site.", "These energies put the crystal 22 meV per atom above its competing phases of other formulas, which is within the functional's error, so it is taken as level with them, which narrows the chemical potentials' range or fixes them.", "These numbers aren't settled, and are only for information. With the Fermi level at the valence-band top, the formation energy came out at 1.34 eV at a charge of +1.", "The remaining notes are on the crystal's structure and ground state.", "The ground state's bands, in r²SCAN, touch or overlap only slightly, and that functional can close a real gap."]}, "run_times": {"this_property": ["Our DFT code, r²SCAN single point (6 atoms, 72 k-points): 7 s on 4 vCPUs (Intel Xeon Platinum 8375C).", "Our DFT code, HSE06 single point with band energies, 2 runs (6 atoms, 135 k-points): 49 s (bands at 5 k-points) and 71 s (bands at 4 k-points) on 16 vCPUs (AMD EPYC).", "Our DFT code, r²SCAN single point with band energies (6 atoms, 144 k-points, bands at 4 k-points): 8 s on 4 vCPUs (Intel Xeon 6975P-C).", "Our DFT code, r²SCAN DFPT permittivity and Born charges with their ground state (6 atoms, 72 k-points): 14 s on one H100 GPU.", "Our DFT code, HSE06 DFPT permittivity and Born charges with their ground state (6 atoms, 72 k-points): 8.4 min on 16 vCPUs (Intel Xeon 6975P-C).", "Our DFT code, r²SCAN DFPT Γ-point phonons with their ground state (6 atoms, 72 k-points): 19 min on 4 vCPUs (Intel Xeon Platinum 8259CL).", "pydefect, finite-size charge corrections, 21 runs: 2 to 3 s each on 4 vCPUs (AMD EPYC), summing to 55 s.", "Its runs, timed or not, include those on the perfect crystal, and any on an element, but not those behind its hull of competing phases."]}}